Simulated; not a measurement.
{"step": "Rh(C2H4)(CO)2* → Rh(CO)2* + C2H4*", "face": "Rh(111)", "about": "Part of a network of reactions for the thermal atomic layer deposition of Rh on itself. The slab was cut from the crystal at rev-vdW-DF2's lattice (a = 3.811 Å), and is 6.6 Å thick, with its lowest 50% of atoms held. In rev-vdW-DF2's tests of this slab with Cl, CO and an adatom, a finer k-mesh than the energies' moved an energy of adsorption by up to 0.01 eV (0.6%), a wider cell (where the site was the same) by 0.04 eV (2.1%), and more held layers by 0.06 eV (3.0%), where the percentages are of those energies' mean size. The clean slab has no moment in rev-vdW-DF2, but r²SCAN+rVV10 has a magnetic state that is 3 meV an atom lower, which isn't used.", "method": "Plane-wave PAW DFT in our DFT code. rev-vdW-DF2 made the structures and vibrations, from starts that learned potentials proposed, and r²SCAN+rVV10, optB88-vdW and RPBE are single points on those structures. optB88-vdW is close kin to rev-vdW-DF2, so their agreement shows little, and RPBE has no dispersion, so it binds large fragments too weakly. A star marks what is adsorbed. Each fragment is alone in its cell on a clean face, where a film that grows is crowded and rough. Energies are electronic, with no zero-point energy unless they say so. The slab is Rh64, with its lowest 32 atoms held, in a cell of 1.01 nm² by 25 Å, with a dipole correction. Its k-mesh is 2×2 shifted for structures and 3×3 shifted for energies, which are extrapolated from a Gaussian smearing of 0.2 eV. Each energy had a search for lower electronic states. rev-vdW-DF2's also tested for a magnet, and the other methods have spin only where it found one. Wavenumbers are with the slab held still, so by the reduced mass the stretch of a bond to one of its atoms is too low, by up to about half where that atom is much the lighter. Reactants and products are each at their lowest found, and apart, from runs that aren't among those timed here. Atoms count as bonded within 1.22 times the sum of their covalent radii plus 0.1 Å, and hollows of different stacking aren't told apart.", "search": "The learned potential PET-MAD began 32 scans, and refined the lowest. Another learned potential climbed from 32 copies of the lowest tops. DFT tried 3 of the lowest paths, and a lower one may exist. Moves between sites and conformers are taken to be faster than the step. One calculator jumped between all these structures, which is the likely cause of any warning on its trajectory's energy.", "known_errors": ["Against 15 barriers of small molecules on Ru, Rh, Ir and NiAl, derived from measurements (three are those of functionals that match molecular beams, one of them RPBE), the mean absolute error was 0.41 eV (46% of the mean size) in rev-vdW-DF2, 0.50 (55%) in r²SCAN+rVV10, 0.35 (39%) in optB88-vdW and 0.16 (18%) in RPBE. On average rev-vdW-DF2 put the 7 from the gas 0.56 eV (77%) too low, the 5 splittings on the surface 0.29 eV (31%) too low and the 3 recombinations 0.28 eV (22%) too high. In rev-vdW-DF2, 29 differences between them of over 0.2 eV (0.87 on average) were 58% off, and 86% had the right sign. So rev-vdW-DF2 missed our pass mark (0.2 eV and 25%, with differences under 50% off and 85% right in sign). RPBE met it. Trends between faces are barely tested. No measured case had a halogen, a precursor or a large ligand, or was on Mo or a silicide.", "In all 26 whole reactions that were checked against tabulated enthalpies (of metal halides, carbonyls and RuO₄), all four methods put the way from the gaseous precursor to the film too far uphill, by a mean 1.6 to 1.9 eV a molecule (47% to 57% of the mean size). Their spread doesn't show this error, and how it's shared among the steps is unknown.", "A random 162 steps were searched again on PET-MAD alone, about three times as hard and from another seed. In rev-vdW-DF2 its top was over 0.1 eV lower (about 14% of a typical barrier) in 24, and that much higher in 11. Only 10 of the lower ones were converged saddles that lead to the products, and those were at most 0.5 eV lower.", "As a test of the program alone, VASP made r²SCAN+rVV10 single points on the same structures for 1099 steps of smaller fragments without spin. Its barriers differed from our DFT code's by a mean 0.004 eV (0.6% of their mean size), and by at most 0.03."], "outcome": "The top is a saddle that was converged on DFT's forces, with a negative curvature along its mode. DFT relaxations from its two sides gave the structures before and after it. Those could stop at 0.05 eV/Å, so either may be a shelf and no true minimum. It's the highest point of a path of several stages, not all of which DFT followed. The reactants are still whole on both sides of this saddle, so it only changes how they're bound. A further search went on from there towards the products, and its top lies 0.12 eV lower in rev-vdW-DF2.", "top_above_the_reactants_eV": {"rev-vdW-DF2": 0.71, "r²SCAN+rVV10": 0.7, "optB88-vdW": 0.72, "RPBE": 0.9, "range": "0.20 eV, 26% of their mean size (0.02 eV without RPBE)"}, "reaction_energy_eV": {"rev-vdW-DF2": 0.2, "r²SCAN+rVV10": 0.13, "optB88-vdW": 0.22, "RPBE": 0.36, "range": "0.23 eV, 101% of their mean size (0.09 eV without RPBE)", "signs": "agree"}, "rates": {"about": "By transition-state theory, at kT/h over the highest in free energy of the top and the two sides, with no tunnelling, diffusion or count of equivalent paths. Where two fragments meet, a constant is per site, and is to be multiplied by both coverages. The adsorbate's atoms vibrate harmonically on a rigid slab, with imaginary modes and those under 50 cm⁻¹ raised to that, which understates the entropy of what is loosely bound.", "°C": [200, 300, 400], "forward": {"rev-vdW-DF2_zero_point_change_to_the_top_eV": -0.06, "rev-vdW-DF2_prefactor_over_the_top_at_300_°C_per_s": "5.4e+12", "log10_rate_constant_per_s": {"rev-vdW-DF2": [5.9, 7.1, 8.0], "r²SCAN+rVV10": [6.0, 7.2, 8.0], "optB88-vdW": [5.7, 7.0, 7.9], "RPBE": [3.8, 5.4, 6.5], "range": [2.2, 1.8, 1.5], "range_without_RPBE": [0.3, 0.2, 0.1]}}, "backward": {"rev-vdW-DF2_zero_point_change_to_the_top_eV": -0.03, "rev-vdW-DF2_prefactor_over_the_top_at_300_°C_per_s": "2.4e+12", "log10_rate_constant_per_s": {"rev-vdW-DF2": [7.3, 8.2, 8.8], "r²SCAN+rVV10": [6.7, 7.7, 8.4], "optB88-vdW": [7.4, 8.3, 8.9], "RPBE": [7.0, 7.9, 8.6], "range": [0.7, 0.6, 0.5], "range_without_RPBE": [0.7, 0.6, 0.5]}}}, "in_rev-vdW-DF2": {"apart": {"Rh(C2H4)(CO)2*": "Rh to 3 Rh; C to 1 Rh; C to 3 Rh", "Rh(CO)2*": "Rh to 3 Rh; C to 1 Rh; C to 3 Rh", "C2H4*": "C to 1 Rh (×2)"}, "along_the_path": {"before": {"eV_against_the_top_on_the_structures_mesh": -0.71, "parting_Rh1–C2_Å": 2.19, "bonded": "Rh to 3 Rh; C to 1 Rh; C to 3 Rh"}, "top": {"eV_against_the_top_on_the_structures_mesh": 0.0, "parting_Rh1–C2_Å": 2.11, "bonded": "Rh to 3 Rh; C to 1 Rh (×2); C to 3 Rh"}, "after": {"eV_against_the_top_on_the_structures_mesh": -0.21, "parting_Rh1–C2_Å": 2.08, "bonded": "Rh to 3 Rh; C to 1 Rh (×2); C to 3 Rh"}}, "at_the_top": {"bonds_to_the_slab_Å": {"Rh1–Rh(s)": [2.58, 2.66, 2.73], "C5–Rh(s)": [2.44], "C8–Rh(s)": [2.02], "C10–Rh(s)": [2.01, 2.05, 2.08]}, "own_bonds_Å": {"Rh1–C2": 2.11, "C2–C5": 1.42, "Rh1–C8": 1.92, "C8–O9": 1.19, "Rh1–O11": 2.27, "C10–O11": 1.24}, "bader_charge_e": -0.37, "bader_charges_e": {"Rh1": 0.41, "C2": -0.09, "C5": -0.11, "C8": 0.81, "O9": -1.09, "C10": 0.58, "O11": -1.08}, "work_function_eV": {"clean": 5.43, "with_it": 5.12}, "d_band_centre_of_the_bonded_atoms_when_clean_eV": -1.77, "largest_move_of_a_slab_atom_Å": 0.2, "wavenumbers_cm-1": "177i 45 66 84 95 130 164 192 208 217 248 351 370 393 417 421 443 484 553 818 843 868 936 1143 1192 1370 1438 1480 1771 2930 2990 3027 3079", "structure_Å": "Rh1 0.00 0.00 2.20; C2 -1.52 -0.55 3.55; H3 -0.98 -1.27 4.19; H4 -1.83 0.37 4.04; C5 -2.34 -1.07 2.51; H6 -3.28 -0.54 2.30; H7 -2.38 -2.16 2.39; C8 -0.51 1.85 2.12; O9 -0.79 2.71 2.88; C10 1.06 -2.30 1.35; O11 0.90 -2.05 2.55; Rh(s) -0.30 1.64 0.12; Rh(s) 1.09 -0.73 -0.02; Rh(s) -1.70 -0.74 0.19; Rh(s) 2.43 -3.09 0.10; Rh(s) -0.32 -3.11 0.07"}}, "doubts": ["Some of these results are doubtful; see the notes after them."], "notes_on_the_results": {"doubts": ["Rh(C2H4)(CO)2* has a ligand that touches its Rh only by another atom than the usual C, which is 2.64 Å away.", "Rh(CO)2* has a ligand that touches its Rh only by another atom than the usual C, which is 2.59 Å away."]}, "run_times": ["a search for a fragment's poses with the learned potential PET-MAD (75 atoms): 1,165 s on 16 vCPUs (Intel Xeon).", "a search for a step's saddles with the learned potential PET-MAD, 2 runs (75 atoms): 474 to 1,829 s each on 16 vCPUs (AMD EPYC, Intel Xeon).", "rev-vdW-DF2 search for a saddle and its ends in our DFT code, with the learned potential PET-MAD choosing the steps, 2 runs (75 atoms): 1,369 to 2,614 s each on 16 vCPUs (AMD EPYC, Intel Xeon).", "rev-vdW-DF2 relaxation of a slab in our DFT code (64 atoms): 27 s on 16 vCPUs (AMD EPYC).", "rev-vdW-DF2 single point on a slab in our DFT code, with a search for lower electronic states, 3 runs (64 to 75 atoms): 18 to 764 s each on 16 vCPUs (AMD EPYC, Intel Xeon).", "r²SCAN+rVV10 single point on a slab in our DFT code, with a search for lower electronic states, 2 runs (64 to 75 atoms): 101 to 317 s each on 16 vCPUs (AMD EPYC, Intel Xeon).", "optB88-vdW single point on a slab in our DFT code, with a search for lower electronic states, 2 runs (64 to 75 atoms): 40 to 62 s each on 16 vCPUs (AMD EPYC).", "RPBE single point on a slab in our DFT code, with a search for lower electronic states, 2 runs (64 to 75 atoms): 29 to 39 s each on 16 vCPUs (AMD EPYC).", "searches for saddles and their ends with a learned potential, and not DFT (75 atoms): 10 s on one shared H100.", "rev-vdW-DF2 force constants of an adsorbate by finite differences in our DFT code, 2 runs (75 atoms): 412 to 631 s each on 16 vCPUs (AMD EPYC)."]}